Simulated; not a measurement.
{"formula": "Nb3GeC", "space_group": "Cmcm", "property": "plasma frequency and Fermi velocity", "method": {"name": "r²SCAN", "program": "The DFT code and BoltzTraP2 26.3.1", "known_error": "In our tests on 28 metals, its plasma frequencies missed the measured ones by 13% in the median and were mostly too high, most of all in the magnets Fe and FeSn, at 1.7 and 2.6 times the measured."}, "notes": ["BoltzTraP2 interpolated the bands from 630 irreducible k-points. The sums over the Fermi surface are at 300 K, without spin–orbit coupling. The plasma frequency is Drude's, unscreened. All electrons are taken to have one mean free path λ, which isn't calculated. Correlations that make electrons heavier are left out."], "structure": {"cell": {"a": 3.343, "b": 10.566, "c": 8.358}, "sites": [["Nb", "4c", 0, 0.052, 0.25], ["Nb", "8f", 0, 0.3663, 0.0529], ["Ge", "4c", 0, 0.7445, 0.25], ["C", "4a", 0, 0, 0]], "relaxed_in": "r²SCAN", "starting_structure": "a calculated one, made by putting other elements into a structure from the Materials Project or the Crystallography Open Database and relaxing it with the learned potential PET-OMat"}, "values": {"plasma_frequency_eV": 3.49, "rms_fermi_velocity_1e5_m_per_s": 3.87, "resistivity_times_mean_free_path_1e-16_ohm_m2": 17.7, "lowest_plasma_frequency_eV": 2.78, "highest_plasma_frequency_eV": 4.56, "resistivity_times_mean_free_path_along_best_axis_1e-16_ohm_m2": 11.6, "resistivity_times_mean_free_path_along_worst_axis_1e-16_ohm_m2": 27.9}, "ground_state": {"method": "r²SCAN", "program": "dft", "energy_above_hull_meV_per_atom": 0, "magnetic_order": "none"}, "notes_on_the_results": {"notes": ["The plasma frequency is 4.56 eV along c, 2.83 along b and 2.78 along a, with a root mean square of 3.49. On their own k-mesh, these sums have 0.46 states per eV and atom at the Fermi level.", "The resistivity times λ is 11.6 × 10⁻¹⁶ Ω m² along c, 20.9 along a and 27.9 along b, with a harmonic mean of 17.7."]}, "run_times": {"this_property": ["r²SCAN single point with band energies, 5 runs (10 atoms, 288 k-points): from 10 s (bands at 114 k-points) to 20 s (bands at 630 k-points) on 16 vCPUs, summing to 72 s.", "BoltzTraP2, band interpolation and Boltzmann transport, 3 runs (10 atoms, 6 bands): from 4 s (114 irreducible k-points) to 4 s (630 irreducible k-points) on 4 vCPUs (AMD EPYC), summing to 12 s.", "Together these used 20 vCPU-minutes."]}}